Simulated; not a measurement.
{"formula": "K2PtAs2", "space_group": "Cmcm", "property": "Seebeck coefficient against doping and temperature", "of": {"carriers": "electrons"}, "method": {"name": "Boltzmann equation at a constant relaxation time, on HSE06's bands with spin–orbit coupling, as our own script fitted them to its levels and r²SCAN's", "program": "The DFT code and BoltzTraP2 26.3.1", "known_error": "In our tests on 16 doped crystals with gaps under 1 eV in r²SCAN, it missed 66 measured coefficients by 20 μV/K in the median, and nine in ten by under 70."}, "notes": ["BoltzTraP2 interpolated the bands from 615 k-points that symmetry leaves distinct, and misses further points near the edges by about 1 meV.", "Each mass is that of one parabolic band with as many electrons and the same conductivity or Seebeck coefficient. Those are of the electrons alone, and count the undoped crystal's own among them.", "While one sign of carrier conducts, the coefficient depends on how the relaxation time changes with energy, and not on its length. The second set of values has scattering in proportion to the density of states, which in doped crystals missed measurements by more, nearly always falling short, and sometimes had the wrong sign.", "The highest power factor is sought among the dopings of 10¹⁷ to 10²¹ per cm³ that give the coefficient the carriers' own sign, and leave the Fermi level within 0.5 eV of the gap.", "Doping only moves the Fermi level in the static crystal's bands, which is crude at 10²¹ per cm³. Phonon drag and polarons are left out, and whether the crystal can be so doped or so heated isn't calculated."], "caution": "Some of these results are doubtful; see the notes after them.", "values": {"net_doping_per_cm3": [1e+18, 1e+19, 1e+20, 1e+21], "seebeck_coefficient_microvolt_per_K": {"300 K": [-573, -377, -200, -69], "600 K": [-674, -484, -290, -113], "900 K": [-167, -482, -330, -139]}, "seebeck_coefficient_with_scattering_by_density_of_states_microvolt_per_K": {"300 K": [-476, -279, -96, -64], "600 K": [-595, -405, -218, -98], "900 K": [-28, -417, -284, -125]}, "seebeck_coefficient_by_axis_microvolt_per_K": {"a": {"300 K": [-576, -380, -204, -71], "600 K": [-686, -488, -294, -115], "900 K": [-645, -528, -334, -141]}, "b": {"300 K": [-603, -405, -212, -44], "600 K": [-667, -477, -280, -101], "900 K": [-259, -496, -334, -159]}, "c": {"300 K": [-549, -353, -172, -46], "600 K": [-572, -448, -255, -79], "900 K": [491, -128, -292, -111]}}, "conductivity_over_relaxation_time_1e18_per_ohm_m_s": {"300 K": [0.083, 0.82, 7.2, 48], "600 K": [0.058, 0.58, 5.6, 46], "900 K": [0.2, 0.53, 4.9, 43]}, "conductivity_over_relaxation_time_by_axis_1e18_per_ohm_m_s": {"a": {"300 K": [0.21, 2.1, 19, 130], "600 K": [0.15, 1.5, 15, 130], "900 K": [0.34, 1.4, 13, 120]}, "b": {"300 K": [0.0032, 0.032, 0.32, 1.9], "600 K": [0.0024, 0.024, 0.23, 1.7], "900 K": [0.0072, 0.021, 0.19, 1.7]}, "c": {"300 K": [0.032, 0.31, 2.6, 12], "600 K": [0.018, 0.17, 1.6, 10], "900 K": [0.25, 0.18, 1.2, 8.8]}}, "undoped_seebeck_coefficient_microvolt_per_K": {"600 K": -69, "900 K": -28}, "undoped_seebeck_coefficient_with_scattering_by_density_of_states_microvolt_per_K": {"600 K": -63, "900 K": 111}, "undoped_seebeck_coefficient_by_axis_microvolt_per_K": {"a": {"600 K": -902, "900 K": -664}, "b": {"600 K": -120, "900 K": -133}, "c": {"600 K": 712, "900 K": 528}}, "undoped_conductivity_over_relaxation_time_1e18_per_ohm_m_s": {"600 K": 0.0077, "900 K": 0.19}, "undoped_conductivity_over_relaxation_time_by_axis_1e18_per_ohm_m_s": {"a": {"600 K": 0.011, "900 K": 0.26}, "b": {"600 K": 0.0003, "900 K": 0.0067}, "c": {"600 K": 0.012, "900 K": 0.3}}, "undoped_carriers_of_each_sign_per_cm3": {"600 K": 7.1e+16, "900 K": 1.9e+18}, "fermi_level_above_the_conduction_band_bottom_eV": {"300 K": [-0.1, -0.04, 0.02, 0.13], "600 K": [-0.28, -0.16, -0.04, 0.12], "900 K": [-0.41, -0.3, -0.12, 0.1]}, "conductivity_mass_in_electron_masses": {"300 K": [0.34, 0.35, 0.39, 0.59], "600 K": [0.49, 0.49, 0.51, 0.61], "900 K": [0.57, 0.57, 0.58, 0.65]}, "seebeck_mass_in_electron_masses": {"300 K": [1.8, 1.9, 2.1, 2.4], "600 K": [2.2, 2.2, 2.2, 2.1], "900 K": [2.0, 2.0, 2.0, 1.8]}, "highest_power_factor_over_relaxation_time_1e10_W_per_m_K2_s": {"300 K": 33, "600 K": 67, "900 K": 89}, "doping_at_that_power_factor_per_cm3": {"300 K": 3e+20, "600 K": 5e+20, "900 K": 6e+20}, "seebeck_coefficient_at_that_power_factor_microvolt_per_K": {"300 K": -137, "600 K": -167, "900 K": -177}, "gap_of_these_bands_eV": 0.86}, "structure": {"cell": {"a": 6.339, "b": 14.304, "c": 6.02}, "sites": [["K", "4c", 0, 0.203, 0.25], ["K", "4c", 0, 0.5806, 0.25], ["Pt", "4a", 0, 0, 0], ["As", "8g", 0.1913, 0.888, 0.25]], "relaxed_in": "r²SCAN+rVV10", "starting_structure": "a calculated one from the Materials Project"}, "ground_state": {"method": "r²SCAN+rVV10", "program": "dft", "energy_above_hull_meV_per_atom": 8, "magnetic_order": "none"}, "notes_on_the_results": {"notes": ["The bands are r²SCAN's, corrected by a fit to HSE06's own levels at 50 k-points. Near the edges the fit misses a point that is left out of it by about 8 meV, on average.", "The bands have a gap of 0.86 eV, against a gap of 0.34 eV in r²SCAN with spin–orbit coupling.", "Within 0.3 eV of their bottom, the conduction bands have minima at the zone-boundary point k = (0.5, 0.5, 0) (one valley) and at a point near k = (0.51, 0.01, 0.3) (4 valleys, 0.05 eV higher). Here k is in the reciprocal axes of the conventional cell. Near the conduction band's bottom the fit misses one of HSE06's own levels by 29 meV, so a valley there may be only the fit's, and the electrons' masses and coefficients may be well off. Valleys with a barrier of under 15 meV between them count as one.", "The undoped crystal's own electrons and holes change the coefficient by 10 μV/K or more up to 10¹⁹ per cm³ at 900 K, and the second set's often at heavier doping and lower temperature too. Those values hang on the gap, and on giving electrons and holes the same relaxation time.", "The undoped values hang on the gap, and the coefficient above all on the assumption that electrons and holes have the same relaxation time. At 900 K the two sets disagree even in its sign, so the bands alone don't settle it. At 600 K they hold only for a perfect crystal, since a real one's defects can outnumber so few carriers. At 300 K the gap is too wide for the sums to give them.", "The values without an axis are for grains of all orientations side by side. It can conduct under 5% as well along b as it does at best, so the coefficient there is of little use, and a few carriers of the other sign can set it.", "The remaining notes are on the crystal's structure and ground state.", "In r²SCAN+rVV10, a gap as narrow as this crystal's is often half the real one, or less."]}, "run_times": {"this_property": ["r²SCAN single point, 2 runs (10 atoms): 13 s (36 k-points) and 30 s (144 k-points) on 4 vCPUs (AMD EPYC).", "r²SCAN single point with band energies (10 atoms, 96 k-points, bands at 98 k-points): 10 s on 16 vCPUs (AMD EPYC).", "r²SCAN single point with band energies, 3 runs (10 atoms, 96 k-points): from 21 s (bands at 10 k-points) to 30 s (bands at 45 k-points) on 4 vCPUs (AMD EPYC), summing to 79 s.", "r²SCAN+SOC single point with band energies, 10 runs (10 atoms, 64 k-points): from 17 s (bands at 8 k-points) to 46 s (bands at 85 k-points) on 16 vCPUs (Intel Xeon), summing to 5.2 min.", "Gaussian-process model of a hybrid's correction to the bands, 4 runs: 1 to 2 s each on 4 vCPUs (AMD EPYC), summing to 6 s.", "HSE06+SOC single point with band energies, 4 runs (10 atoms, 3×3×3 k-mesh, light settings): from 73 s (bands at 9 k-points) to 2.2 min (bands at 12 k-points) on 32 vCPUs (Intel Xeon), summing to 6.8 min.", "BoltzTraP2, band interpolation and Boltzmann transport (10 atoms, 7 bands, 615 irreducible k-points): 12 s on 4 vCPUs (AMD EPYC).", "BoltzTraP2, band interpolation and search for valleys (10 atoms, 7 bands, 615 irreducible k-points): 10 s on 4 vCPUs (AMD EPYC).", "Together these used 5.3 vCPU-hours."]}}